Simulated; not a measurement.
{"material": "amorphous Ti₀.₉Sc₀.₁O₁.₉₅ on monolayer WSe₂", "family": "amorphous insulators on monolayer channels", "design": {"channel": "WSe2", "host": "Ti", "guest": "Sc", "share": 0.1, "nitrogen": 0}, "what": "band alignment of amorphous Ti₀.₉Sc₀.₁O₁.₉₅ and monolayer WSe₂, as the mean of 16 stacks", "method": "A stack is periodic, with one perfect trigonal prismatic sheet of 12 formula units between the two faces of a film of the insulator. The film was melted and quenched alone by the learned potential PET-MAD, with every mass set to 25 u, and four hydrogens on each face, which extra anions balance (two H₂O in an oxide). Restraints kept it within 21 Å, the anions apart, and each hydrogen on an anion near its face. That potential, with D3's dispersion, laid the sheet on the film and set the stack's height. Then r²SCAN+rVV10 relaxed its atoms for up to about eight steps at Γ, and r²SCAN at one other k-point lined up the sheet and the film's middle by the potentials at their atoms. The insulator's edges are medians over 6 cells of the glass alone, which PET-MAD quenched and r²SCAN relaxed. They are from PBE0 with 1/ε∞ of exact exchange, in one snapshot of PET-MAD's zero-point and 300 K vibrations. The sheet is cut from the 2H crystal, as r²SCAN+rVV10 relaxes that. Its edges are the free sheet's in HSE06, each moved as spin–orbit coupling moves r²SCAN's. The code is our DFT code, but for the crystal, the spin–orbit shifts and the glass's ε∞, which are VASP's. VASP is version 6.6.1, in our patched build r9 for the channel, and our patched build r10 for the permittivity. Stacks and cells of the glass are tested by their structures, with limits of our own, and those that fail are left out of the means. A stack fails if its film flew apart in the melt, if its film is polarised, if it holds a molecule of N₂, or if it partly crystallised. A cell of the glass fails for either of the last two reasons, and also counts as partly crystallised if neighbouring cations' bond-order vectors q₆ overlap by over 0.5 on average. One with a bond between two anions is also run in r²SCAN on 2×2×2 k-points, and fails unless it has a gap of at least 0.5 eV there. Any that fail several tests are counted under only one. The method's own check against measurements was made without these tests. A film counts as polarised if its ions' formal charges, such as −2 for O, add up to a dipole of over 15 e Å, or if its potential varies by over 1 eV with depth. That potential is r²SCAN's at the atoms, less the bulk glass's, averaged over each of six layers 3 Å deep, and without the part that the two surfaces share in the median of this design's films. In 1 of the 6 cells of the glass that count, the relaxation stopped with a force of over 0.1 eV/Å left. The largest is 0.51 eV/Å. In 4 of the 6 cells of the glass that count, the conduction edge passes over a different number of empty levels in the snapshot than at rest, so its shift with the vibrations is partly a change of level. PET-MAD gives forces in two ways, as the gradient of its energy and by a quicker direct prediction, which needn't agree with it. The glass alone was quenched with the gradient. The stacks, and the glasses in the method's own check against measurements, were quenched with the direct forces. The optical permittivity is from r²SCAN in VASP.", "check_against_measurements": {"summary": "This method failed its check, against 20 barriers for holes by photoemission on MoS₂ and WS₂ of one or more layers. A change of insulator was 1.31 eV off (root mean square), where 0.5 was allowed and predicting no change gives 1.28. The values were 1.0 eV off, and the worst, one each of TiO₂ and ZnO, 2.5 eV. Three changes of channel on silica were 0.95 eV off, against 0.57. Six conduction edges by internal photoemission were from 0.4 eV too low to 1.4 eV too high. These figures are from before hydrogen was tethered to the anions in the melt. The channel's gap, which the barrier for electrons subtracts, is unchecked, as are the density, the permittivity and the bonds.", "properties": {}}, "caveats": ["A stack has a gap if r²SCAN gives it over 0.3 eV at its one k-point. The others are averaged in, and the mean is unsound if they are the majority.", "By our own rule, a cell is partly crystallised if its cations' strongest Bragg peak is over half a perfect crystal's. Glassy ones have 0.15 to 0.4 of it, and some lie between.", "The hybrid's gaps of these glasses can miss those of real films by about 2 eV either way. Silica's is 9.9 eV against a measured 8.9 (Afanas'ev and Stesmans, 2000).", "The quick quench leaves defects in some films, such as molecules of water, or silicon with under four anions."], "caution": "Some of these results are doubtful; see the notes after them.", "percent_of_stacks_with_a_gap": 100.0, "channel_gap_ev": 1.763, "values": {"electron_barrier_ev": -0.172, "hole_barrier_ev": 3.324, "insulator_gap_ev": 4.915, "density_g_cm3": 3.324, "optical_permittivity": 4.482}, "standard_errors_of_sampling": {"electron_barrier_ev": 0.076, "hole_barrier_ev": 0.059, "insulator_gap_ev": 0.058, "density_g_cm3": 0.024, "optical_permittivity": 0.037}, "standard_deviation_between_stacks_ev": 0.215, "with_the_glass_edges_from": {"r2scan": {"electron_barrier_ev": -0.969, "hole_barrier_ev": 2.553}, "hse06": {"electron_barrier_ev": -0.418, "hole_barrier_ev": 3.203}, "dielectric_dependent_pbe0_at_rest": {"electron_barrier_ev": -0.157, "hole_barrier_ev": 3.459}}, "tests_of_the_structures": {"stacks": {"calculated": 16, "passed": 16}, "cells_of_the_glass": {"calculated": 6, "passed": 6}}, "estimate_for_four_sheets": {"how": "No such stack was calculated. Four free sheets' edges are placed by the potentials at their outermost sheet's atoms, in the monolayer's line-up. They are from a 6×6 k-mesh, which can widen the gap by about 0.1 eV.", "electron_barrier_ev": -0.056, "hole_barrier_ev": 3.381, "channel_gap_ev": 1.59}, "definitions": "The barrier for holes is the channel's valence edge less the insulator's, and that for electrons is the insulator's conduction edge less the channel's. By our own rule, the glass's valence edge passes over one filled level for every 20 anions, which in oxides usually puts it 0.2 to 0.7 eV under the highest, and with nitrogen can put it further. Its conduction edge passes over up to as many empty levels that are spread over fewer than ten atoms.", "notes_on_the_results": {"caveats": ["The barriers rest on the dipoles of the film's faces, which the potential and the assumed amount of hydrogen set, and the standard errors leave that out. The potential feels no long-range field, and nothing keeps a film unpolarised. So a stack's barriers are for the film's middle, between faces whose own can differ by up to 1 eV in the stacks that count. An insulator that is grown on a sheet may meet it quite differently, and its screening of the sheet's gap isn't included."]}, "run_times": ["r²SCAN and HSE06 on the channel in our DFT code, 2 runs (3 to 12 atoms): 24 to 45 s each on 16 vCPUs (AMD EPYC, Intel Xeon).", "melt and quench of the film with PET-MAD, 16 runs (136 atoms): 1,655 to 2,268 s each on 4 vCPUs (AMD EPYC).", "relaxation of the sheet on the film with PET-MAD and D3, 16 runs (172 atoms): 374 to 688 s each on 4 vCPUs (AMD EPYC, Intel Xeon).", "r²SCAN+rVV10 relaxation of the stack in our DFT code, 16 runs (172 atoms): 77 to 213 s each on 16 vCPUs (AMD EPYC, Intel Xeon).", "melt, quench and vibrations of the glass with PET-MAD, on its energy's gradient, 6 runs (106 atoms): 3,785 to 3,989 s each on 4 vCPUs (AMD EPYC).", "r²SCAN relaxation of the glass in our DFT code, 6 runs (106 atoms): 157 to 917 s each on 16 vCPUs (AMD EPYC, Intel Xeon).", "levels of the glass in our DFT code, once with HSE06 and twice with dielectric-dependent PBE0, 6 runs (106 atoms): 268 to 999 s each on 16 vCPUs (AMD EPYC, Intel Xeon)."]}